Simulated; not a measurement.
{"formula": "BiInSeS2", "space_group": "P2_1/m", "property": "Seebeck coefficient against doping and temperature", "of": {"carriers": "electrons"}, "method": {"name": "Boltzmann equation at a constant relaxation time, on HSE06's bands with spin–orbit coupling, as our own script fitted them to its levels and r²SCAN's", "program": "The DFT code and BoltzTraP2 26.3.1", "known_error": "In our only tests with gaps over 1 eV in r²SCAN, on three oxides and TiCoSb, whose gaps reach 2.2 eV, it fell short of all 14 measured coefficients, typically by a third. Our checks add no k-points between the lines that a note describes, so a value can occasionally be off by several times what they show, above all where many bands cross near an edge, as in a supercell."}, "notes": ["Each mass is that of one parabolic band with as many electrons and the same conductivity or Seebeck coefficient.", "While one sign of carrier conducts, the coefficient depends on how the relaxation time changes with energy, and not on its length. The second set of values has scattering in proportion to the density of states, which in doped crystals missed measurements by more, nearly always falling short, and sometimes had the wrong sign.", "The highest power factor is sought among the dopings of 10¹⁷ to 10²¹ per cm³ that give the coefficient the carriers' own sign, and leave the Fermi level within 0.5 eV of the gap.", "Doping only moves the Fermi level in the static crystal's bands, which is crude at 10²¹ per cm³. Phonon drag and polarons are left out, and whether the crystal can be so doped or so heated isn't calculated.", "The remaining notes are on the crystal's structure and ground state.", "Without spin–orbit coupling, the gap in r²SCAN+rVV10 of a compound of Pb, Bi or Po can be far wider than the real one, as it is in PbTe and Bi₂Te₃.", "With spin–orbit coupling a gap in r²SCAN+rVV10 is usually too narrow, so it needn't be nearer the real one than the gap without."], "caution": "Some of these results are doubtful; see the notes after them.", "structure": {"cell": {"a": 6.609, "b": 3.978, "c": 9.954, "beta": 92.11}, "sites": [["Bi", "2e", 0.1137, 0.25, 0.3564], ["In", "2e", 0.7354, 0.25, 0.9876], ["Se", "2e", 0.0738, 0.25, 0.8434], ["S", "2e", 0.4312, 0.25, 0.145], ["S", "2e", 0.7561, 0.25, 0.4747]], "relaxed_in": "r²SCAN+rVV10", "starting_structure": "a calculated one, made by putting other elements into a structure from the Materials Project or the Crystallography Open Database and relaxing it with the learned potential PET-OMat"}, "values": {"net_doping_per_cm3": [1e+18, 1e+19, 1e+20, 1e+21], "seebeck_coefficient_microvolt_per_K": {"300 K": [-396, -208, -80, -9], "600 K": [-506, -312, -145, -30], "900 K": [-571, -377, -194, -57]}, "seebeck_coefficient_with_scattering_by_density_of_states_microvolt_per_K": {"300 K": [-334, -148, -21, 17], "600 K": [-427, -232, -64, 17], "900 K": [-488, -292, -109, 6]}, "seebeck_coefficient_by_axis_microvolt_per_K": {"best conducting": {"300 K": [-396, -209, -82, -15], "600 K": [-510, -316, -151, -33], "900 K": [-578, -382, -200, -53]}, "second": {"300 K": [-406, -218, -84, 23], "600 K": [-510, -315, -140, -17], "900 K": [-564, -372, -185, -73]}, "third": {"300 K": [-377, -188, -51, 21], "600 K": [-470, -275, -104, -21], "900 K": [-529, -337, -156, -82]}}, "conductivity_over_relaxation_time_1e18_per_ohm_m_s": {"300 K": [0.074, 0.72, 5.6, 22], "600 K": [0.059, 0.58, 4.8, 21], "900 K": [0.045, 0.45, 3.9, 20]}, "conductivity_over_relaxation_time_by_axis_1e18_per_ohm_m_s": {"best conducting": {"300 K": [0.16, 1.5, 12, 57], "600 K": [0.13, 1.2, 11, 52], "900 K": [0.1, 0.99, 8.8, 47]}, "second": {"300 K": [0.038, 0.38, 3.3, 7.9], "600 K": [0.033, 0.32, 2.8, 8.3], "900 K": [0.025, 0.25, 2.1, 8.9]}, "third": {"300 K": [0.027, 0.25, 1.4, 2.3], "600 K": [0.017, 0.16, 1.1, 2.4], "900 K": [0.011, 0.11, 0.81, 2.7]}}, "undoped_seebeck_coefficient_microvolt_per_K": {"900 K": -288}, "undoped_seebeck_coefficient_with_scattering_by_density_of_states_microvolt_per_K": {"900 K": -701}, "undoped_seebeck_coefficient_by_axis_microvolt_per_K": {"best conducting": {"900 K": -458}, "second": {"900 K": 27}, "third": {"900 K": 48}}, "undoped_conductivity_over_relaxation_time_1e18_per_ohm_m_s": {"900 K": 0.0032}, "undoped_conductivity_over_relaxation_time_by_axis_1e18_per_ohm_m_s": {"best conducting": {"900 K": 0.0063}, "second": {"900 K": 0.0023}, "third": {"900 K": 0.001}}, "undoped_carriers_of_each_sign_per_cm3": {"900 K": 5e+16}, "fermi_level_above_the_conduction_band_bottom_eV": {"300 K": [-0.05, 0.01, 0.13, 0.38], "600 K": [-0.17, -0.05, 0.1, 0.37], "900 K": [-0.33, -0.15, 0.05, 0.35]}, "conductivity_mass_in_electron_masses": {"300 K": [0.38, 0.39, 0.5, 1.3], "600 K": [0.48, 0.49, 0.58, 1.3], "900 K": [0.62, 0.63, 0.72, 1.4]}, "seebeck_mass_in_electron_masses": {"300 K": [0.47, 0.48, 0.6, null], "600 K": [0.55, 0.56, 0.63, 0.5], "900 K": [0.62, 0.62, 0.65, 0.65]}, "highest_power_factor_over_relaxation_time_1e10_W_per_m_K2_s": {"300 K": 3.7, "600 K": 10, "900 K": 15}, "doping_at_that_power_factor_per_cm3": {"300 K": 4e+19, "600 K": 1e+20, "900 K": 2e+20}, "seebeck_coefficient_at_that_power_factor_microvolt_per_K": {"300 K": -115, "600 K": -141, "900 K": -164}, "gap_of_these_bands_eV": 1.35}, "ground_state": {"method": "r²SCAN+rVV10", "program": "dft", "energy_above_hull_meV_per_atom": 46, "magnetic_order": "none"}, "notes_on_the_results": {"notes": ["The bands are r²SCAN's, corrected by a fit to HSE06's own levels at 38 k-points. Near the edges the fit misses a point that is left out of it by about 4 meV, on average.", "The bands have a gap of 1.35 eV, against a gap of 1.08 eV in r²SCAN with spin–orbit coupling.", "Within 0.3 eV of their bottom, the conduction bands have minima at the zone-boundary point k = (0, 0, 0.5) (one valley). Here k is in the reciprocal axes of the conventional cell. Valleys with a barrier of under 15 meV between them count as one. Where two bands cross, the interpolation can make the crossing look like a valley.", "The sums count the calculated bands' states within 1.2 eV of the band edges, with BoltzTraP2's limit on the Fermi function's argument (fd._FD_XMAX) set to 60. For the second set, our script finds the mean squared velocity at each energy in bins of 0.005 meV, on up to eight randomly shifted k-meshes.", "BoltzTraP2 interpolated the bands from 1,394 k-points that symmetry leaves distinct, and misses further points near the edges by about 1 meV. The crystal's lattice planes lie up to 9.9 Å apart, so each k-point near a band edge was put on a line of 12 across the zone, at right angles to those planes. As a check, the sums were repeated with lines of half as many, and with a Fourier series that is smoother from one line to the next, each time with other random shifts. That changes the given tables of Seebeck coefficients and conductivities by 4% or less, with a coefficient's size taken as at least 86 μV/K and at most 500. A Seebeck mass is also null where the coefficient is under 10 μV/K in size.", "The undoped values hang on the gap, and the coefficient above all on the assumption that electrons and holes have the same relaxation time. At 900 K they hold only for a perfect crystal, since a real one's defects can outnumber so few carriers. At 300 and 600 K so few carriers cross the gap that they aren't given.", "The values without an axis are for grains of all orientations side by side. In so low a symmetry the axes are the conductivity's principal ones, which are found anew at each doping and temperature. It can conduct under 5% as well along the third as it does at best, so the coefficient there is of little use, and a few carriers of the other sign can set it."]}, "run_times": {"this_property": ["r²SCAN single point, 2 runs (10 atoms): 8 s (36 k-points) and 15 s (150 k-points) on 4 vCPUs (AMD EPYC).", "r²SCAN single point with band energies (10 atoms, 36 k-points, bands at 102 k-points): 10 s on 16 vCPUs (AMD EPYC).", "r²SCAN single point with band energies, 3 runs (10 atoms, 36 k-points): from 11 s (bands at 20 k-points) to 14 s (bands at 35 k-points) on 4 vCPUs (AMD EPYC), summing to 39 s.", "r²SCAN+SOC single point with band energies, 8 runs (10 atoms, 36 k-points): from 8 s (bands at 8 k-points) to 45 s (bands at 88 k-points) on 16 vCPUs, summing to 3.3 min.", "Gaussian-process model of a hybrid's correction to the bands, 3 runs: 2 to 4 s each on 4 vCPUs (AMD EPYC), summing to 9 s.", "HSE06+SOC single point with band energies, 2 runs (10 atoms, 18 k-points, light settings): 73 s (bands at 12 k-points) and 3.8 min (bands at 18 k-points) on 16 vCPUs.", "r²SCAN+SOC single point with band energies, 7 runs (10 atoms, 36 k-points): from 56 s to 3.0 min (both of those: bands at 124 k-points) on 16 vCPUs (Intel Xeon), summing to 11 min.", "BoltzTraP2, band interpolation and Boltzmann transport, 3 runs (10 atoms, 11 bands): from 17 s to 24 s (both of those: 1,394 irreducible k-points) on 4 vCPUs (Intel Xeon), summing to 59 s.", "BoltzTraP2, band interpolation and search for valleys (10 atoms, 11 bands, 531 irreducible k-points): 6 s on 4 vCPUs (Intel Xeon).", "Together these used 5.4 vCPU-hours."]}}